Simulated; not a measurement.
{"formula": "Cs3HIBr", "space_group": "P2_1/m", "property": "electric field gradients and quadrupole couplings", "method": {"name": "r²SCAN+rVV10", "program": "dft", "known_error": "In our tests on 74 crystals, 83 quadrupole couplings of various elements lay typically 10% from the measured ones, and within 25% four times in five, though small ones can be far off."}, "notes": ["The gradients are for atoms at rest. Vzz is the tensor's principal value of largest size. A coupling is the size of eQVzz/h, for the isotope's tabulated quadrupole moment Q (Stone, IAEA, INDC(NDS)-0833, 2021). A site's number counts its element's sites in the structure's order.", "Spin–orbit coupling is left out, which can move the gradients at and beside I. In our tests it moved some heavy elements' by next to nothing, and Bi's in Bi₂Se₃ by over half.", "Our tests had no ²H.", "The remaining notes are on the crystal's structure and ground state.", "The gap in r²SCAN+rVV10 is typically 20 to 30% too narrow, by our tests."], "caution": "Some of these results are doubtful; see the notes after them.", "values": {"sites": {"Cs1": {"Vzz_1e21_V_per_m2": 5.99, "asymmetry": 0.94, "isotope": "133Cs", "quadrupole_coupling_size_MHz": 0.497, "highest_NQR_line_MHz": 0.096}, "Cs2": {"Vzz_1e21_V_per_m2": -7.53, "asymmetry": 0.08, "isotope": "133Cs", "quadrupole_coupling_size_MHz": 0.625, "highest_NQR_line_MHz": 0.134}, "Cs3": {"Vzz_1e21_V_per_m2": 2.88, "asymmetry": 0.9, "isotope": "133Cs", "quadrupole_coupling_size_MHz": 0.239, "highest_NQR_line_MHz": 0.047}, "H": {"Vzz_1e21_V_per_m2": 0.01, "asymmetry": 0.76, "isotope": "2H", "quadrupole_coupling_size_MHz": 0.0007, "highest_NQR_line_MHz": 0.0007}, "I": {"Vzz_1e21_V_per_m2": -1.48, "asymmetry": 0.91, "isotope": "127I", "quadrupole_coupling_size_MHz": 24.6, "highest_NQR_line_MHz": 6.61}, "Br": {"Vzz_1e21_V_per_m2": -0.97, "asymmetry": 0.66, "Vzz_axis": "at 54° to its shortest bond (to Cs)", "isotope": "79Br", "quadrupole_coupling_size_MHz": 7.27, "highest_NQR_line_MHz": 3.89}}}, "structure": {"cell": {"a": 8.509, "b": 5.465, "c": 11.296, "beta": 102.89}, "sites": [["Cs", "2e", 0.0291, 0.25, 0.1573], ["Cs", "2e", 0.1912, 0.25, 0.5544], ["Cs", "2e", 0.5457, 0.25, 0.1994], ["H", "2e", 0.8786, 0.25, 0.3605], ["I", "2e", 0.6862, 0.25, 0.6696], ["Br", "2e", 0.2524, 0.25, 0.9136]], "relaxed_in": "r²SCAN+rVV10", "starting_structure": "a calculated one from the Alexandria database"}, "ground_state": {"method": "r²SCAN+rVV10", "program": "dft", "energy_above_hull_meV_per_atom": 42, "magnetic_order": "none"}, "notes_on_the_results": {"notes": ["By Löwdin's projections, Br's p orbital along the axis of Vzz holds 1.82 electrons, and the two across it 1.81 each on average. These counts move charge from anions to cations, so they compare only between sites with like neighbours, and to about 0.03 electron. In our tests an imbalance of under 0.2 electron followed the gradient poorly.", "Where the asymmetry is near 1, Vzz's sign and axis say little."]}, "run_times": {"this_property": ["r²SCAN+rVV10 single point with electric field gradients (12 atoms, 80 k-points): 15 s on 16 vCPUs (Intel Xeon).", "r²SCAN+rVV10 single point (12 atoms, 80 k-points): 19 s on 16 vCPUs (AMD EPYC).", "Together these used 9.1 vCPU-minutes."]}}